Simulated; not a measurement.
{"formula": "CsTl2U3Se8", "space_group": "Cm", "property": "Bader charges", "method": {"name": "r²SCAN+rVV10, with Bader's analysis of the density", "program": "our DFT code", "known_error": "In our tests on over 100 crystals, our DFT code's and VASP's mean charges of an element differed by 0.01 e in the median, and by about 0.3 e at most, in perchlorates, where our DFT code's match a calculation with all the electrons."}, "notes": ["Sites are numbered by element in the order of the structure's list, and are given only where an element's atoms differ by 0.05 e or more.", "A Bader charge is not an oxidation state: in a salt it's usually smaller, and in an alloy it also counts how the atoms share the space.", "Our own script averages the atoms' charges, and gives any maximum of the density on a bond between two like atoms of a non-metal or metalloid to those atoms.", "Electrons between the atoms, as in an electride, count as an atom's unless the density has a maximum there.", "The values leave out spin–orbit coupling.", "The remaining notes are on the crystal's structure and ground state.", "A partly filled 5f shell has several states in r²SCAN, and a calculation can end in one that is up to 0.1 eV per atom above the lowest, with another gap and another ranking of the magnetic orders. An order of the 5f electrons can distort a crystal far more here than it really does: in our tests it strained a cubic one by 3.5%.", "The ground state's moments on uranium are the spins alone, without the orbital moments that spin–orbit coupling brings. The real moments on uranium, and their order, may be quite different, or they may vanish.", "r²SCAN puts the filled 5f levels of uranium too high and the empty ones too low, which can close a gap, and then makes its magnetic order unreliable.", "The ground state's two gaps alone don't show whether spin–orbit coupling has inverted the bands.", "r²SCAN+rVV10 can give a metal moments that are too large, or that the real one lacks, and can choose the wrong order."], "caution": "The crystal's structure or ground state is in some doubt; see the notes after the results.", "values": {"mean_charges_e": {"Cs": 0.82, "Tl": 0.52, "U": 1.99, "Se": -0.98}, "charges_of_unlike_sites_e": {"Tl1": 0.49, "Tl2": 0.55, "Se1": -0.95, "Se2": -1.05, "Se3": -1.03, "Se4": -0.95, "Se5": -0.96, "Se6": -0.97}, "mean_basin_volumes_Å3": {"Cs": 39.8, "Tl": 37.5, "U": 20.7, "Se": 37.8}}, "structure": {"cell": {"a": 14.324, "b": 8.443, "c": 10.647, "beta": 128.97}, "sites": [["Cs", "2a", 0, 0, 0], ["Tl", "2a", 0.2813, 0, 0.9485], ["Tl", "2a", 0.6077, 0, 0.1532], ["U", "2a", 0.274, 0, 0.5371], ["U", "4b", 0.0193, 0.2522, 0.5262], ["Se", "2a", 0.0117, 0, 0.6881], ["Se", "2a", 0.0195, 0, 0.3458], ["Se", "2a", 0.5256, 0, 0.7179], ["Se", "2a", 0.5274, 0, 0.3628], ["Se", "4b", 0.27, 0.23, 0.7198], ["Se", "4b", 0.2705, 0.2244, 0.3424]], "relaxed_in": "r²SCAN+rVV10", "starting_structure": "a calculated one from the Alexandria database"}, "ground_state": {"method": "r²SCAN+rVV10", "program": "our DFT code", "energy_above_hull_meV_per_atom": 76, "magnetic_order": "ferromagnetic", "kind_of_order_is_decided_in_this_method": false}, "notes_on_the_results": {"notes": ["The basins leave out 4% of the cell, where the density is under 0.001 electrons per bohr³.", "The remaining notes are on the crystal's structure and ground state.", "The crystal's relaxation began in space group R3m with 14 atoms in the primitive cell, and didn't keep that symmetry.", "The magnetic order is undecided, since an order that lay near or below parallel spins in rougher runs has no final run on this structure.", "The gap depends on the magnetic order: on the k-points of the final runs in r²SCAN+rVV10, an order with opposed spins at +18.0 meV per U has a gap of about 0.3 eV, where the given order has none.", "The ground state's bands, in r²SCAN+rVV10, touch or overlap only slightly, and that functional can close a real gap."]}, "run_times": {"this_property": ["Our DFT code, r²SCAN+rVV10 single point with Bader charges (28 atoms, 90 k-points, spin-polarised): 23 min on 16 vCPUs (Intel Xeon)."]}}